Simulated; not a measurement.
{"formula": "FrCm(SeO4)2", "space_group": "P-3", "property": "refractive index and optical absorption", "method": {"name": "r²SCAN by independent particles, moved to HSE06's gap, without excitons, local fields, phonons or spin–orbit coupling", "program": "dft", "known_error": "We have no test on magnets, and in our tests on 54 other crystals with direct gaps over 1.2 eV, it missed the refractive index measured below the gap by 3% on average."}, "notes": ["In a magnet one shift for all transitions is crude, and those within an ion's own shell, which colour many such crystals, are missing. If p, d or f levels of Cm form a band edge, spin–orbit coupling mixes them, which can brighten a weak or forbidden transition, though not one that parity forbids, and can shrink the spread between polarisations. r²SCAN misplaces the f levels of Cm, so the transitions from or to them are unreliable.", "Spin–orbit coupling, which is left out, narrows the band gap by an estimated 0.53 eV, and may move the onsets by as much.", "The onsets share the error of HSE06's gap. We have no test on such magnets, and in our tests on four magnetic dioxides of actinides HSE06 missed the measured gap by 0.3 eV on average.", "The remaining notes are on the crystal's structure and ground state.", "Nearly all the compounds of Cm and Fr from which the hull is built are copies of like elements' compounds, so a missing competing phase is likelier than usual.", "The gap in r²SCAN is typically 20 to 30% too narrow, by our tests.", "With spin–orbit coupling a gap in r²SCAN is usually too narrow, so it needn't be nearer the real one than the gap without.", "r²SCAN can choose the wrong magnetic order, or give one to a crystal that really has none."], "structure": {"cell": {"a": 5.55, "c": 9.208}, "sites": [["Fr", "1a", 0, 0, 0], ["Cm", "1b", 0, 0, 0.5], ["Se", "2d", "1/3", "2/3", 0.281], ["O", "2d", "1/3", "2/3", 0.1054], ["O", "6g", 0.0841, 0.3656, 0.3444]], "relaxed_in": "r²SCAN", "starting_structure": "a guess, made by putting other elements into another crystal's structure, with its cell estimated from like compounds, by learned potentials and a fit to DFT's volumes"}, "values": {"refractive_index_at_long_wavelengths": 1.64, "electronic_permittivity": 2.68, "refractive_index_at_589_nm": 1.65, "refractive_index_at_589_nm_by_polarisation": {"across c": 1.65, "along c": 1.67}, "birefringence_at_long_wavelengths": 0.021, "birefringence_at_589_nm": 0.021, "abbe_number": 53, "onset_of_direct_absorption_at_1_per_μm_eV": 5.71, "onset_above_band_gap_eV": 0.21, "onset_of_direct_absorption_at_10_per_μm_eV": 6.43, "direct_absorption_at_589_nm_per_μm": 0, "efficiency_of_an_ideal_solar_cell_0.5_μm_thick_by_direct_absorption_percent": 0.0}, "ground_state": {"method": "r²SCAN", "program": "dft", "energy_above_hull_meV_per_atom": 0, "magnetic_order": "antiferromagnetic"}, "notes_on_the_results": {"notes": ["Every transition is moved up by 1.59 eV, which makes the least direct gap 5.56 eV, as in HSE06. The band gap in HSE06 is 5.50 eV, and without phonons nothing is absorbed between the two.", "The transition across r²SCAN's least direct gap is weak: its Kane energy 2|p|²/m is 0.27 eV, as a mean over polarisations (0.38 across c and 0.04 along c). The first transition at that point whose mean Kane energy is 1 eV or more lies 1.89 eV higher.", "Some polarisation reaches 1 per μm at 5.61 eV, and at 5.75 eV all of them do, a spread of 0.14 eV. By axis, it is first reached at 5.70 eV across c and 5.73 eV along c.", "Up to 13 eV, the mean ε₂, smoothed by 0.1 eV, has peaks of 0.57 at 6.5 eV, 3.5 at 8.5 eV and 2.7 at 12.1 eV."]}, "run_times": {"this_property": ["HSE06 single point with band energies (24 atoms, 8 k-points, bands at 1 k-point, spin-polarised): 2.5 min on 32 vCPUs (Intel Xeon).", "r²SCAN single point with independent-particle optics, 2 runs (24 atoms, 96 k-points, spin-polarised): 47 s (1 k-point for the optics, 74 empty bands) and 82 min (118 empty bands, k·p interpolation between the k-points) on 16 vCPUs.", "Together these used 23 vCPU-hours."]}}